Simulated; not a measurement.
{"formula": "Ca2AsAt", "space_group": "R-3m", "property": "refractive index and optical absorption", "method": {"name": "r²SCAN+rVV10 by independent particles, moved to HSE06's gap, without excitons, local fields, phonons or spin–orbit coupling", "program": "dft", "known_error": "In our tests on 54 crystals with direct gaps over 1.2 eV, it missed the refractive index measured below the gap by 3% on average, while Abbe numbers were about a quarter too high, and absorption near the edge was often only half the measured."}, "notes": ["If p, d or f levels of At form a band edge, spin–orbit coupling mixes them, which can shrink the spread between polarisations.", "The onsets share the error of HSE06's gap. We have no test against measurement on compounds of Po or At, and in our tests on 56 of Tl, Pb or Bi, HSE06 without spin–orbit coupling missed the measured gap by 0.5 eV on average, and was usually too wide.", "Coordinates of k are in the reciprocal axes of the conventional cell.", "The remaining notes are on the crystal's structure and ground state.", "Nearly all the compounds of At from which the hull is built are copies of like elements' compounds, so a missing competing phase is likelier than usual.", "Spin–orbit coupling, left out unless a result names it, is strong in At. In our r²SCAN tests it raised four astatides' formation energies by 0.2 eV per At atom, lowered KAtF₄'s by as much, and narrowed the astatides' gaps by up to 0.9 eV.", "The gap in r²SCAN+rVV10 is typically 20 to 30% too narrow, by our tests.", "With spin–orbit coupling a gap in r²SCAN+rVV10 is usually too narrow, so it needn't be nearer the real one than the gap without."], "caution": "Some of these results are doubtful; see the notes after them.", "values": {"refractive_index_at_long_wavelengths": 2.51, "electronic_permittivity": 6.31, "refractive_index_at_589_nm": 2.84, "refractive_index_at_589_nm_by_polarisation": {"across c": 2.87, "along c": 2.79}, "birefringence_at_long_wavelengths": 0.002, "birefringence_at_589_nm": 0.075, "abbe_number": null, "onset_of_direct_absorption_at_1_per_μm_eV": 2.39, "onset_above_band_gap_eV": 0.11, "onset_of_direct_absorption_at_10_per_μm_eV": 2.68, "direct_absorption_at_589_nm_per_μm": 0, "efficiency_of_an_ideal_solar_cell_0.5_μm_thick_by_direct_absorption_percent": 13.8}, "structure": {"cell": {"a": 4.397, "c": 22.649}, "sites": [["Ca", "6c", 0, 0, 0.2703], ["As", "3a", 0, 0, 0], ["At", "3b", 0, 0, 0.5]], "relaxed_in": "r²SCAN+rVV10", "starting_structure": "a guess, made by putting other elements into another crystal's structure, with its cell estimated from like compounds, by learned potentials and a fit to DFT's volumes"}, "ground_state": {"method": "r²SCAN+rVV10", "program": "dft", "energy_above_hull_meV_per_atom": 0, "magnetic_order": "none"}, "notes_on_the_results": {"notes": ["Every transition is moved up by 0.15 eV, which makes the least direct gap 2.38 eV, as in HSE06. The band gap in HSE06 is 2.28 eV, and without phonons nothing is absorbed between the two.", "The transition across r²SCAN+rVV10's least direct gap, at the zone-boundary point k = (0, 0.5, 1), is allowed: its Kane energy 2|p|²/m is 1.03 eV, as a mean over polarisations (1.5 across c and 0.00 along c).", "Some polarisation reaches 1 per μm at 2.38 eV, and at 2.49 eV all of them do, a spread of 0.11 eV. By axis, it is first reached at 2.38 eV across c and 2.49 eV along c.", "Up to 9 eV, the mean ε₂, smoothed by 0.1 eV, has peaks of 9.1 at 3.9 eV and 9.5 at 6.0 eV.", "The mean index rises by 0.4485 from 656 to 486 nm, for an Abbe number of 4.1, which doesn't count, since the crystal absorbs at or near those wavelengths.", "Sunlight (AM1.5G) offers 9.2 mA/cm² above the band gap of 2.28 eV, of which a film 500 nm thick on a mirror, with no reflection at its front, absorbs 7.6 by direct transitions. With only the radiative loss of a perfect absorber with that gap, a film's efficiency would be 13.8%.", "Spin–orbit coupling, which is left out, narrows the least direct gap by 0.19 eV, and may move the onsets by as much."]}, "run_times": {"this_property": ["HSE06 single point with band energies (4 atoms, 81 k-points, bands at 4 k-points): 16 s on 16 vCPUs (Intel Xeon).", "r²SCAN+rVV10 single point with independent-particle optics, 2 runs (4 atoms, 196 k-points): 16 s (1 k-point for the optics, 19 empty bands) and 4.9 min (33 empty bands, k·p interpolation between the k-points) on 4 vCPUs (Intel Xeon).", "Together these used 25 vCPU-minutes."]}}